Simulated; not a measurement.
{"formula": "Na2Nb2O5Cl2", "space_group": "I4/mmm", "property": "effective masses", "method": {"name": "r²SCAN without spin–orbit coupling or phonons, as the bare bands' conductivity masses, averaged over each edge's carriers at 300 K", "program": "The DFT code and BoltzTraP2 26.3.1", "known_error": "In our tests against HSE06 with spin–orbit coupling, r²SCAN's mean masses were 8% off for the electrons of 12 semiconductors and 13% off for the holes of nine, which were mostly too light."}, "notes": ["A carrier's mass is the harmonic mean over directions.", "The distance to the next band is the least at one k-point, among the states within 0.1 eV of the edge.", "Values are capped at 50 mₑ. A heavier mass is only rough, and the interpolation's noise can make it far too light.", "Coordinates of k are in the reciprocal axes of the conventional cell.", "The remaining notes are on the crystal's structure and ground state.", "The gap in r²SCAN is typically 20 to 30% too narrow, by our tests."], "structure": {"cell": {"a": 3.853, "c": 23.604}, "sites": [["Na", "4e", 0, 0, 0.3281], ["Nb", "4e", 0, 0, 0.0802], ["O", "2a", 0, 0, 0], ["O", "8g", 0, 0.5, 0.0931], ["Cl", "4e", 0, 0, 0.1957]], "relaxed_in": "r²SCAN", "starting_structure": "a calculated one from the Alexandria database"}, "values": {"electron_mass_mₑ": 0.45, "electron_masses_by_direction_mₑ": {"in the ab plane": 0.3, "along c": "over 50"}, "electron_density_of_states_mass_mₑ": 1.2, "effective_density_of_conduction_states_at_300_K_per_cm3": 3.5e+19, "conduction_bottom_at": "Γ", "distance_to_the_next_conduction_band_eV": 0.03, "hole_mass_mₑ": 1.7, "hole_masses_by_direction_mₑ": {"in the ab plane": 1.1, "along c": "over 50"}, "hole_density_of_states_mass_mₑ": 3.9, "effective_density_of_valence_states_at_300_K_per_cm3": 2e+20, "valence_top_at": "zone-boundary point k = (0.5, 0.5, 0.5)", "distance_to_the_next_valence_band_eV": 0.0}, "ground_state": {"method": "r²SCAN", "program": "dft", "energy_above_hull_meV_per_atom": 44, "magnetic_order": "none"}, "notes_on_the_results": {"notes": ["Electrons, whose edge lies at Γ: 0.30 mₑ in the ab plane and over 62000 along c, with a harmonic mean of 0.45. Their density-of-states mass, with all bands and valleys, is 1.24 mₑ. At the edge's own wavevector, the next band lies 0.03 eV higher. Among the states within 0.1 eV of the edge, that vertical distance is no smaller.", "Holes, whose edge lies at the zone-boundary point k = (0.5, 0.5, 0.5): 1.11 mₑ in the ab plane and over 5000 along c, with a harmonic mean of 1.66. Their density-of-states mass, with all bands and valleys, is 3.93 mₑ. Two bands meet at the edge, to within 5 meV."]}, "run_times": {"this_property": ["r²SCAN single point with band energies, 3 runs (11 atoms, 49 k-points): from 4 s (bands at 2 k-points) to 17 s (bands at 99 k-points) on 4 vCPUs (Intel Xeon), summing to 30 s.", "r²SCAN single point with band energies, 4 runs (11 atoms, 49 k-points): from 6 s (bands at 320 k-points) to 26 s (bands at 135 k-points) on 16 vCPUs, summing to 49 s.", "BoltzTraP2, band interpolation and Boltzmann transport (11 atoms, 4 bands, 382 irreducible k-points): 12 s on 4 vCPUs (AMD EPYC).", "Together these used 16 vCPU-minutes."]}}